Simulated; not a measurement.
{"formula": "C18H16N2O2S2", "space_group": "P-1", "property": "orbital make-up of the electronic states", "method": {"name": "r²SCAN+rVV10, with Löwdin's projections of the states", "program": "our DFT code", "known_error": "In our tests on 61 crystals, our DFT code and VASP agreed within 0.05 eV on a centre and 1 point on a share nine times in ten, but another choice of orbitals often changes a share by 10 to 60% of itself, and typically moves a centre by 0.1 eV, or by 0.3 for an early metal's d and 0.7 for a metal's p."}, "notes": ["Our DFT code projects the states on free atoms' orbitals, made orthogonal by Löwdin's method, and our own script averages over energy, so counts and shares are approximate.", "A shell's centre is the mean energy of the middle 80% of its filled states, over all its element's atoms, and its marks are the means around their 10% and 90% points. Its count includes its share of the bonds, so a formally empty shell has one too.", "Energies are from the valence-band top, and states are counted down to −12 eV. A shell may have gaps between its marks, so its centre is a mean and needn't be a level. Weight in a distant band can pull a mark far out, and the centre too.", "The shares of the highest filled and the lowest empty state are means over any states that are degenerate with them. Those within 0.3 eV can differ, since a flatter band nearby can outweigh that state.", "The rest of the states lies in shells that aren't named, such as most elements' outer s, or in no orbital, as between the atoms.", "The remaining notes are on the crystal's structure and ground state.", "In a crystal of molecules, the gap in r²SCAN+rVV10 was typically 35 to 45% narrower than by G₀W₀ in our tests."], "caution": "Some of these results are doubtful; see the notes after them.", "structure": {"cell": {"a": 7.677, "b": 7.661, "c": 15.21, "alpha": 82.64, "beta": 84.07, "gamma": 60.71}, "sites": [["C", "2i", 0.0131, 0.2412, 0.486], ["C", "2i", 0.0274, 0.7948, 0.671], ["C", "2i", 0.0661, 0.2797, 0.6229], ["C", "2i", 0.1051, 0.7596, 0.5827], ["C", "2i", 0.1501, 0.7901, 0.7338], ["C", "2i", 0.241, 0.3611, 0.9029], ["C", "2i", 0.2347, 0.2343, 0.8338], ["C", "2i", 0.2526, 0.9538, 0.1307], ["C", "2i", 0.2491, 0.0851, 0.9717], ["C", "2i", 0.2562, 0.8031, 0.1937], ["C", "2i", 0.2544, 0.9312, 0.0397], ["C", "2i", 0.2525, 0.2287, 0.5603], ["C", "2i", 0.2631, 0.6328, 0.1675], ["C", "2i", 0.2623, 0.7579, 0.0151], ["C", "2i", 0.267, 0.6083, 0.0781], ["C", "2i", 0.3022, 0.72, 0.561], ["C", "2i", 0.3446, 0.7513, 0.7107], ["C", "2i", 0.4227, 0.7147, 0.6243], ["H", "2i", 0.0028, 0.4263, 0.6487], ["H", "2i", 0.0894, 0.1636, 0.6771], ["H", "2i", 0.1046, 0.5061, 0.9053], ["H", "2i", 0.093, 0.8195, 0.8013], ["H", "2i", 0.0989, 0.3116, 0.797], ["H", "2i", 0.2543, 0.8188, 0.2637], ["H", "2i", 0.2649, 0.5185, 0.2181], ["H", "2i", 0.2659, 0.7425, 0.945], ["H", "2i", 0.2737, 0.4745, 0.0581], ["H", "2i", 0.2928, 0.3487, 0.5513], ["H", "2i", 0.3579, 0.6947, 0.4929], ["H", "2i", 0.3684, 0.3891, 0.8911], ["H", "2i", 0.3662, 0.1769, 0.7882], ["H", "2i", 0.3841, 0.0902, 0.5831], ["H", "2i", 0.4329, 0.7541, 0.7613], ["H", "2i", 0.4261, 0.3133, 0.3938], ["O", "2i", 0.0807, 0.7119, 0.433], ["O", "2i", 0.2326, 0.0628, 0.8865], ["N", "2i", 0.1945, 0.2053, 0.4757], ["N", "2i", 0.2572, 0.2405, 0.9873], ["S", "2i", 0.2251, 0.1479, 0.3003], ["S", "2i", 0.2395, 0.1759, 0.163]], "relaxed_in": "r²SCAN+rVV10", "starting_structure": "a measured one from the Crystallography Open Database"}, "values": {"filled_shells": {"C 2p": {"electrons_per_atom": 2.7, "centre_eV": -5.11, "lower_mark_eV": -9.5, "upper_mark_eV": -1.4}, "H 1s": {"electrons_per_atom": 0.7, "centre_eV": -5.79, "lower_mark_eV": -10.3, "upper_mark_eV": -2.6}, "O 2p": {"electrons_per_atom": 4.4, "centre_eV": -4.84, "lower_mark_eV": -9.2, "upper_mark_eV": -1.0}, "N 2p": {"electrons_per_atom": 3.7, "centre_eV": -3.23, "lower_mark_eV": -8.8, "upper_mark_eV": -0.6}, "S 3p": {"electrons_per_atom": 3.8, "centre_eV": -2.92, "lower_mark_eV": -6.7, "upper_mark_eV": -0.3}}, "shares_within_0.3_eV_of_the_valence_band_top_percent": {"S 3p": 41, "C 2p": 40, "N 2p": 10, "O 2p": 3, "H 1s": 3, "the rest": 4}, "shares_within_0.3_eV_of_the_conduction_band_bottom_percent": {"C 2p": 73, "N 2p": 15, "O 2p": 3, "S 3p": 2, "H 1s": 2, "the rest": 5}, "shares_of_the_highest_filled_state_percent": {"C 2p": 43, "S 3p": 31, "N 2p": 16, "O 2p": 4, "H 1s": 3, "the rest": 3}, "shares_of_the_lowest_empty_state_percent": {"C 2p": 73, "N 2p": 15, "O 2p": 2, "S 3p": 2, "H 1s": 2, "the rest": 6}}, "ground_state": {"method": "r²SCAN+rVV10", "program": "our DFT code", "energy_above_hull_meV_per_atom": 226, "magnetic_order": "none"}, "notes_on_the_results": {"notes": ["What a shell has below the lowest energy that is counted, as in the 2s bands of N, O and F, is left out, so its count can be short. That limit may run through a band here, so the marks and centres of H 1s may depend on it.", "The remaining notes are on the crystal's structure and ground state.", "Its volume ends 7% smaller than in the measured structure from which it began. The calculation leaves out thermal and zero-point expansion."]}, "run_times": {"this_property": ["Our DFT code, r²SCAN+rVV10 single point with density of states (80 atoms, 48 k-points, 324-point k-mesh for the density of states): 8.1 min on 16 vCPUs (Intel Xeon)."]}}